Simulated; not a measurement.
{"title": "Selective deposition: CoCp(CO)₂ [dicarbonyl(cyclopentadienyl)cobalt] on a layer of the inhibitor SiMe₂(NMe₂)₂ [bis(dimethylamino)dimethylsilane] on bare Ru(0001)", "layer": {"each_molecule_binds_by": "SiMe₂(NMe₂)₂ → SiC₆H₁₇N₂* + ½ H₂", "molecules_in_the_full_cell": 3, "molecules_per_nm2": 1.9, "note": "The layer is taken as given here, whether or not it would form and last at a process's temperature."}, "notation": "A star marks what is bound to the surface, and an inhibitor's group is written as its formula in square brackets.", "series": [{"series": "Selective deposition: CoCp(CO)₂ [dicarbonyl(cyclopentadienyl)cobalt] on a layer of SiMe₂(NMe₂)₂ [bis(dimethylamino)dimethylsilane] on each surface", "what_changes": "the surface"}, {"series": "Selective deposition: each precursor on a layer of SiMe₂(NMe₂)₂ [bis(dimethylamino)dimethylsilane] on bare Ru(0001)", "what_changes": "the precursor"}, {"series": "Selective deposition: CoCp(CO)₂ [dicarbonyl(cyclopentadienyl)cobalt] on a layer of each inhibitor on bare Ru(0001)", "what_changes": "the inhibitor"}], "method": {"slab": "The slab was cut from the bulk crystal, with 4 atomic layers. The lowest 2 are held at the bulk's places. Its pattern was then repeated in a wider cell. Learned potentials proposed the layer's packing. For this record DFT relaxed all but the 50 held atoms of the slab's 178 (Ru₁₀₀Si₃C₁₈H₅₁N₆), in a periodic cell of 13.49 by 13.49 Å at 120° (1.57 nm²) that is 27.5 Å high. Those atoms and that height are the full layer's.", "dft": "Plane-wave PAW DFT, with a cutoff of 540 eV (around which the plane waves fade out), a 2×2 mesh of k-points shifted from Γ by 0.5 and 0.5 of a step, Gaussian smearing of 0.2 eV and a dipole correction. Each gas is one molecule in a box, at the same cutoff. Structures were converged on r²SCAN+rVV10's own forces, to 0.05 eV/Å, or at worst 0.1, unless a doubt says otherwise, by our optimiser, in which a learned potential only chooses the next point. Each energy is then a single point with a search for lower electronic states, magnetic ones included. The values in optB88-vdW and rev-vdW-DF2 are such single points on r²SCAN+rVV10's structures, and not those methods' own minima or saddles.", "search": "The structures were proposed by the potential PET-MAD (PET-MAD-S 1.6, learned from r²SCAN without spin), with D3(BJ) added. For binding, the whole precursor was dropped on the layer from up to 32 starts, and the lowest were briefly annealed with the layer. A reaction's own start counts as bound too, unless the potential's way in to it has a hump that would hinder it. A lower start behind such a hump is noted, or listed as a reaction if it binds by over 1.8 eV. Each search's energies count from the lowest, in DFT, of a few forms of the layer alone, among them any lower one that it had itself made. These reactions were searched, unless a note says otherwise: the sort that is fastest on the clean face and up to two others, at the roomiest places that the layer leaves, and the likeliest of a few sorts of attack on the inhibitor. For each, the precursor was lowered into the layer from up to 32 starts, held with its bonds half made, and annealed. The lowest structures were climbed to saddles, or scanned along those bonds. Where the top was low, the precursor was also drawn back out by stages, to look for a higher point on its way in. DFT then converged the best path's top and its products, but didn't follow the path between them. A saddle has a negative curvature in DFT along the reacting bonds, and may have soft unstable motions besides. Where none was reached, the top is a structure that springs held, without the springs' energy, which can lie above or below the true saddle. Where the way in has a top too, the values are for the one whose free energy at 500 K is estimated to be higher, and each rate takes whichever is higher by its own method and temperature. A second learned potential also annealed some of the best structures, and its structure is used where DFT found that clearly lower. A lower pose or path, or another reaction altogether, may exist.", "warnings": "The optimiser's points go through the program's interface for dynamics, which can warn of a trajectory's energy whenever the search jumps to an unrelated structure. A real change of electronic state at a given structure shows against its single point, and is then listed as a doubt.", "states": "All of these are r²SCAN+rVV10's, unless a key names another method. An atom's number is its place in the cell, and a bonded neighbour is any atom within about 1.3 times the sum of the covalent radii, which at a saddle can be a mere contact. Energies count from the surface before the step, with any arriving gas far away. Atoms' moments are Hirshfeld's. The dipole is the whole cell's, and is positive where its positive end is on top. The room above a site is the mean distance to the inhibitors' nearest heavy atom from points 1.5, 3 and 4.5 Å above it, each counted up to 6 Å. Positions are those of the precursor and the atoms that hold it, with the vacuum along +z.", "rates": "Rates are by transition-state theory, from each named method's energies on r²SCAN+rVV10's structures, with a value for each temperature. The spread is the range of the methods' logarithms. rev-vdW-DF2 and optB88-vdW are close kin, so their agreement shows little. Gases are ideal, with their translation, rigid rotation, symmetry number and spin. Estimated vibrations come from a rule of ours, which turns a gas's rigid motions into soft vibrations and is fitted to calculated ones, so their prefactors are only typical ones. On 919 calculated states, most of them outside that fit, it misses the free energy's thermal part by 12% on average (about 13-fold in a rate at 280 °C), and by far more with bulky ligands, so it's shifted to match a like calculated state where there is one. For a bulky precursor that is bonded or reacting on an insulator's layer, that shift instead comes from fits of ours to how tightly its structure is held, made on about 4,000 calculated states. With each face left out in turn, they miss those states' thermal part by 5% on average (about threefold in a rate at 250 °C). They're less sure in the most crowded states, and at a top that is no saddle. On a conductor's layer the same fits are used, and are less sure, since they were made on insulators. They're corrected there by half of their mean miss on the clean face, for that precursor or else for others. Every site is taken to cover 0.2 nm², to match the calculated one, to ignore its neighbours and to trap each molecule that strikes it while it's empty. Desorption follows from that by detailed balance. “At once” marks a constant over kT/h, about 10¹³ s⁻¹, where this theory fails and no spread is given. A reaction's rate is how fast an unreacted site is converted for good, if that were its only reaction. A product can fall back until its by-product leaves, or until a further step uses it up, which is assumed to take a second. Only the time that a site spends unreacted is counted, unless a reaction's note says otherwise, so a rate can exceed that step's. An H atom that splits off an arriving molecule on a metal is assumed not to return. The rate includes the wait for a molecule, so it can't exceed the collisions, and methods that all reach that limit may still differ on the barrier. Tunnelling, other conformers and a weakly bound molecule's free gliding are left out, so the spread isn't the whole error. These are single steps on an ideal face, and not rates of growth. An unbonded top on the way in has a loose molecule's estimate, plus 0.14 eV at 500 K, which is the mean excess of six such tops' own vibrations on oxides."}, "known_errors": ["This method's transition states missed our check against measurements: r²SCAN+rVV10 put 18 of 19, mostly of small molecules on silicon and metals, lower against the gas than experiments do, and was off by 0.38 eV on average (76% of their mean size, or 3.7 decades in a rate at 250 °C), and rev-vdW-DF2 by 0.30 eV (59%). A second check judged r²SCAN+rVV10's mean errors by pass marks that we fixed beforehand. Its measurements are mostly of small molecules, and its desorptions mostly of weakly bound ones, near 200 K. The 55 free-energy barriers to desorption from metals were 22% off, mostly too high, which passes, but is no better than guessing one value for all (rev-vdW-DF2 was 30% off, mostly too low, and misses). Without Au and Ag r²SCAN+rVV10's error is 32%, which would miss. The 31 on bare oxides and graphite were 18% off, which passes (rev-vdW-DF2 was 29% off, and misses). The 20 prefactors of desorption were 1.5 decades off, mostly too high, which only just passes, but is no better than guessing one value for all. The 16 free-energy barriers to a first reaction on metals were 26% off, mostly too low, which misses (rev-vdW-DF2 was 26% off, mostly too low, and misses). The 14 free-energy barriers to a layer's decomposition on metals were 51% off, mostly too high, which misses, and is no better than guessing one value for all (rev-vdW-DF2 was 50% off, and misses). The worst was four times too high, in a perfect layer that left its fragments no free site, and 3 more layers gave no value. The 10 chances that a precursor reacts at a collision were 4.2 decades off, too high in 8, which misses, and is no better than guessing one value for all (rev-vdW-DF2 was 4.0 decades off, too high in 8, and misses). About half of those references are our estimates from the dose that saturates a face, whereas the calculation is for its best site. The 12 chances that H₂ or CH₄ reacts at a collision with a metal were 1.6 decades off, too high in 12, which passes (rev-vdW-DF2 was 1.0 decades off, too high in 10, and passes). The 43 full layers' densities were 27% off, which misses. On metals the outcome was right for 42 of 43 molecules that react on heating, and 18 of 27 that leave whole, which misses. Another 5 of its slowest cases hadn't ended. No rate was checked for a precursor of Mo, Ru or Hf, on a native oxide, or for any precursor on a layer.", "The layer is one packing in a small periodic cell, on an ideal slab, and a missing molecule repeats in every cell. A real layer has a range of gaps, and boundaries and dirt, and can spread aside to make room. A co-reactant can also change it, as by hydrolysing a silane's remaining ligands. So these numbers don't say whether a real film grows. No barrier in a layer has been checked against a measurement.", "Forty cases on layers were searched again, from another seed and with twice the effort. In r²SCAN+rVV10, 76 bound states moved by 0.06 eV on average (5% of the binding), and three were lower by 0.2 to 0.9 eV. 126 reactions' tops moved by 0.15 eV (13% of their mean distance from the gas's level): 12 were lower by 0.2 to 1.3 eV, and 14 higher by 0.2 to 1.0. So the fastest rate at 250 °C moved over a hundredfold on 17 of 75 faces. Both searches share their potentials and their rules for sites, and can miss the same path.", "Outside the rates, energies are electronic ones, extrapolated to no smearing, with no zero-point, thermal or entropy terms and no spin–orbit coupling. They hold for this slab and coverage, and the slab's size wasn't varied for this case.", "These are calculated steps on ideal slabs, and no forecast of whether or where a film grows, even where the methods agree. A rule that we built on such steps called 22 of 50 published cases of selective deposition rightly (44%), where always saying “no selectivity” gets 25."], "on_the_full_layer": {"the_layer_alone": {"room_above_the_roomiest_site_Å": 2.3, "work_function_eV": 2.97, "dipole_e_Å": 1.9}, "binding": {"value": {"quantity": "adsorption energy of the whole precursor, which is negative where it binds", "eV": {"r²SCAN+rVV10": -0.53, "optB88-vdW": -0.66, "rev-vdW-DF2": -0.45}, "agreement": "The slab's 3 methods with dispersion agree on the sign, and span 0.21 eV, or 40% of r²SCAN+rVV10's value."}, "held_by": "no bond or hydrogen bond, going by distances", "shortest_distances_Å": {"its H to an inhibitor's H": 2.29}, "height_of_its_Co_above_the_undisturbed_layer's_highest_heavy_atom_Å": 1.3, "bader_charge_of_the_bound_molecule_e": -0.02, "notes_on_the_results": {"doubts": ["The whole precursor binds more strongly once it has entered between the inhibitors, which is listed as a reaction."]}}, "reactions": [{"sort": "scission of its Co–CO bond", "equation": "CoCp(CO)₂ → Co(C₅H₅)(CO)* + CO*"}, {"sort": "scission of one of its C–H bonds", "equation": "CoCp(CO)₂ → C₇H₄CoO₂* + H*, by C–H scission"}, {"sort": "an attack at a lone pair of the inhibitor's N", "equation": "[C₆H₁₇N₂Si]* + CoCp(CO)₂ → [C₆H₁₇N₂Si]Co(C₅H₅)(CO)* + CO", "outcome": "DFT converged a saddle, which in the learned potential leads from the whole precursor to the products. On the way in between the inhibitors, the potential found no hump that lay above both its own top of the reaction and a level 1.1 eV under the gas.", "doubts": ["Some of these results are doubtful; see the notes after them."], "values": [{"quantity": "energy of the saddle, from the layer and the gas apart", "eV": {"r²SCAN+rVV10": 1.31, "optB88-vdW": 1.17, "rev-vdW-DF2": 1.48}, "agreement": "The slab's 3 methods with dispersion agree on the sign, and span 0.31 eV, or 24% of r²SCAN+rVV10's value."}, {"quantity": "barrier, from the bound precursor to the saddle", "eV": {"r²SCAN+rVV10": 1.85, "optB88-vdW": 1.83, "rev-vdW-DF2": 1.93}, "agreement": "The slab's 3 methods with dispersion span 0.10 eV, or 5% of r²SCAN+rVV10's value."}, {"quantity": "reaction energy with all the products on the surface, from the layer and the gas apart", "eV": {"r²SCAN+rVV10": 1.15, "optB88-vdW": 0.93, "rev-vdW-DF2": 1.23}, "agreement": "The slab's 3 methods with dispersion agree on the sign, and span 0.30 eV, or 26% of r²SCAN+rVV10's value."}, {"quantity": "reaction energy with its last product in the gas, from the layer and the gas apart", "eV": {"r²SCAN+rVV10": 1.46, "optB88-vdW": 1.28, "rev-vdW-DF2": 1.49}, "agreement": "The slab's 3 methods with dispersion agree on the sign, and span 0.21 eV, or 14% of r²SCAN+rVV10's value."}], "notes": ["In optB88-vdW the atoms' moments differ much from r²SCAN+rVV10's in the reaction's top.", "In rev-vdW-DF2 the atoms' moments differ much from r²SCAN+rVV10's in the reaction's top."], "states": [{"state": "the reaction's top", "energy_eV": 1.31, "lengths_Å": {"Co179–N162": 2.2, "Co179–C190": 2.35}, "height_of_its_Co_above_the_undisturbed_layer's_highest_heavy_atom_Å": 0.3, "bonded_neighbours_Å": {"N162": "C163 1.48, C161 1.48, Si153 1.82, Co179 2.20", "Co179": "C192 1.72, C183 2.10, C182 2.14, C184 2.18, C181 2.19, C180 2.19, C190 2.35, N162 2.20", "C190": "O191 1.15, Co179 2.35"}, "bader_charges_e": {"N162": -1.42, "Co179": 0.86, "C190": 1.04}, "moments_muB": {"cell": 1.92, "N162": 0.05, "Co179": 1.56, "C190": 0.08}, "work_function_eV": 3.3, "dipole_e_Å": 1.61}, {"state": "the products on the surface", "energy_eV": 1.15, "lengths_Å": {"Co179–N162": 2.06, "Co179–C190": 3.31}, "height_of_its_Co_above_the_undisturbed_layer's_highest_heavy_atom_Å": 0.4, "bonded_neighbours_Å": {"N162": "C163 1.48, C161 1.49, Si153 1.82, Co179 2.06", "Co179": "C192 1.70, C183 2.04, C182 2.05, C180 2.11, C184 2.12, C181 2.13, N162 2.06", "C190": "O191 1.13"}, "bader_charges_e": {"N162": -1.4, "Co179": 0.7, "C190": 1.15}, "work_function_eV": 3.32, "dipole_e_Å": 1.59}, {"state": "the surface without what leaves", "energy_eV": 1.46, "lengths_Å": {"Co179–N162": 2.06}, "height_of_its_Co_above_the_undisturbed_layer's_highest_heavy_atom_Å": 0.4, "bonded_neighbours_Å": {"N162": "C163 1.48, C161 1.49, Si153 1.82, Co179 2.06", "Co179": "C192 1.70, C183 2.03, C182 2.05, C180 2.11, C184 2.12, C181 2.13, N162 2.06"}, "bader_charges_e": {"N162": -1.4, "Co179": 0.69}, "work_function_eV": 3.35, "dipole_e_Å": 1.57}], "notes_on_the_results": {"doubts": ["The program warned of the electronic state or energy of the reaction's top (changed spin, uncompensated moments)."]}}, {"sort": "the whole precursor's entry between the inhibitors, to bind there", "equation": "CoCp(CO)₂ → CoCp(CO)₂*, between the inhibitors"}], "rates": {"celsius": [150, 250, 350], "gas_pressure_Pa": 10, "log10_collisions_with_a_site_per_second": [4.3, 4.2, 4.2], "the_whole_molecule": {"vibrations": "estimated", "entropy_of_adsorption_J_per_mol_K_at_250_C_and_1_bar": -175, "desorption": {"log10_rate_constant_per_second": {"r²SCAN+rVV10": [12.1, "at once", "at once"], "rev-vdW-DF2": ["at once", "at once", "at once"], "optB88-vdW": [10.7, 11.9, 12.8]}}, "log10_share_of_sites_taken_if_it_did_not_react": {"r²SCAN+rVV10": [-7.9, -8.9, -9.6], "rev-vdW-DF2": [-8.8, -9.7, -10.2], "optB88-vdW": [-6.4, -7.7, -8.6], "spread": [2.4, 2.0, 1.6]}}, "reactions": [{"equation": "CoCp(CO)₂ → Co(C₅H₅)(CO)* + CO*"}, {"equation": "CoCp(CO)₂ → C₇H₄CoO₂* + H*, by C–H scission"}, {"equation": "[C₆H₁₇N₂Si]* + CoCp(CO)₂ → [C₆H₁₇N₂Si]Co(C₅H₅)(CO)* + CO, where the inhibitor's group is in square brackets", "vibrations": "estimated", "over_its_transition_state_from_the_bound_molecule": {"log10_prefactor_per_second_at_250_C": 11.7, "log10_rate_constant_per_second": {"r²SCAN+rVV10": [-9.6, -5.5, -2.8], "rev-vdW-DF2": [-10.6, -6.4, -3.5], "optB88-vdW": [-9.4, -5.4, -2.7], "spread": [1.2, 1.0, 0.8]}}, "log10_rate_per_site_per_second_if_it_were_the_only_reaction": {"r²SCAN+rVV10": [-17.5, -14.4, -12.3], "rev-vdW-DF2": [-19.5, -16.1, -13.7], "optB88-vdW": [-15.8, -13.1, -11.2], "spread": [3.7, 3.0, 2.5]}}, {"equation": "CoCp(CO)₂ → CoCp(CO)₂*, between the inhibitors"}]}}, "on_the_layer_with_one_molecule_missing": {"the_layer_alone": {"room_above_the_roomiest_site_Å": 4.1, "work_function_eV": 3.05, "dipole_e_Å": 1.83}, "binding": {"value": {"quantity": "adsorption energy of the whole precursor, which is negative where it binds", "eV": {"r²SCAN+rVV10": -3.49, "optB88-vdW": -2.9, "rev-vdW-DF2": -2.99}, "agreement": "The slab's 3 methods with dispersion agree on the sign, and span 0.59 eV, or 17% of r²SCAN+rVV10's value."}, "held_by": "bonding of its C to the face's Ru, bonding of its O to the face's Ru and bonding of its Co to the face's Ru", "shortest_distances_Å": {"its C to the face's Ru": 2.07}, "height_of_its_Co_above_the_undisturbed_layer's_highest_heavy_atom_Å": -2.4, "bader_charge_of_the_bound_molecule_e": -1.32}, "reactions": [{"sort": "scission of its Co–CO bond", "equation": "CoCp(CO)₂ → Co(C₅H₅)(CO)* + CO*"}], "not_searched": ["No further reaction was searched, since in the learned potential the precursor reacts freely with the face itself."], "note_on_the_rates": "The bound precursor hardly leaves at these temperatures, so its metal is taken up however slowly it then reacts.", "rates": {"celsius": [150, 250, 350], "gas_pressure_Pa": 10, "log10_collisions_with_a_site_per_second": [4.3, 4.2, 4.2], "the_whole_molecule": {"vibrations": "estimated", "entropy_of_adsorption_J_per_mol_K_at_250_C_and_1_bar": -222, "desorption": {"log10_prefactor_per_second_at_250_C": 19.6, "arrhenius_activation_energy_eV_at_250_C": {"r²SCAN+rVV10": 3.42, "rev-vdW-DF2": 2.93, "optB88-vdW": 2.83}, "log10_rate_constant_per_second": {"r²SCAN+rVV10": [-21.2, -13.4, -8.1], "rev-vdW-DF2": [-15.3, -8.6, -4.1], "optB88-vdW": [-14.2, -7.7, -3.3], "spread": [7.0, 5.7, 4.8]}}, "log10_share_of_sites_taken_if_it_did_not_react": {"r²SCAN+rVV10": [0.0, 0.0, 0.0], "rev-vdW-DF2": [0.0, 0.0, 0.0], "optB88-vdW": [0.0, 0.0, 0.0], "spread": [0.0, 0.0, 0.0]}}, "reactions": [{"equation": "CoCp(CO)₂ → Co(C₅H₅)(CO)* + CO*"}]}}, "run_times": ["annealing of the layer with the learned potential PET-MAD and D3(BJ), 2 runs (152 to 178 atoms): 376 to 826 s each on 16 vCPUs (AMD EPYC).", "search for the precursor's poses on the layer with the learned potential PET-MAD and D3(BJ), 2 runs (167 to 193 atoms): 1,101 to 1,173 s each on 16 vCPUs (AMD EPYC).", "search for the precursor's reaction in the layer with the learned potential PET-MAD and D3(BJ), 4 runs (167 to 193 atoms): 3,460 to 4,440 s each on 16 vCPUs (AMD EPYC).", "r²SCAN+rVV10 relaxation of a molecule in the DFT code, with the learned potential PET-MAD choosing the steps, 2 runs (2 to 15 atoms): 14 to 67 s each on 8 vCPUs (AMD EPYC).", "r²SCAN+rVV10 single point of a molecule in the DFT code, with a search for lower electronic states, 2 runs (2 to 15 atoms): 18 to 51 s each on 8 vCPUs (AMD EPYC).", "r²SCAN+rVV10 relaxation, with the learned potential PET-MAD choosing the steps, 18 runs (152 to 193 atoms): 114 to 2,179 s each on 16 vCPUs (AMD EPYC, Intel Xeon).", "anneals by molecular dynamics, and relaxations with a learned potential, and not DFT, 8 runs (167 to 193 atoms): 157 to 251 s each on one shared H100.", "r²SCAN+rVV10 single point, with a search for lower electronic states, 18 runs (152 to 193 atoms): 1,851 to 6,728 s each on 16 vCPUs (AMD EPYC, Intel Xeon).", "r²SCAN+rVV10 held relaxation, with the learned potential PET-MAD choosing the steps (193 atoms): 729 s on 16 vCPUs (AMD EPYC).", "r²SCAN+rVV10 search for a saddle in the DFT code, with the learned potential PET-MAD choosing the steps, 10 runs (167 to 193 atoms): 559 to 5,128 s each on 16 vCPUs (AMD EPYC, Intel Xeon).", "r²SCAN+rVV10 search for a saddle in the DFT code, with the learned potential PET-MAD choosing the steps (193 atoms): 1,499 s on 32 vCPUs (AMD EPYC).", "r²SCAN+rVV10 single point, with a search for lower electronic states (193 atoms): 849 s on 32 vCPUs (AMD EPYC).", "rev-vdW-DF2 single point, with a search for lower electronic states, 14 runs (152 to 193 atoms): 982 to 3,516 s each on 16 vCPUs (AMD EPYC, Intel Xeon).", "optB88-vdW single point, with a search for lower electronic states, 14 runs (152 to 193 atoms): 970 to 3,544 s each on 16 vCPUs (AMD EPYC, Intel Xeon).", "rev-vdW-DF2 single point of a molecule in the DFT code, with a search for lower electronic states, 2 runs (2 to 15 atoms): 12 to 25 s each on 8 vCPUs (AMD EPYC).", "optB88-vdW single point of a molecule in the DFT code, with a search for lower electronic states, 2 runs (2 to 15 atoms): 10 to 26 s each on 8 vCPUs (AMD EPYC).", "rev-vdW-DF2 single point, with a search for lower electronic states (193 atoms): 1,855 s on 32 vCPUs (Intel Xeon).", "optB88-vdW single point, with a search for lower electronic states (193 atoms): 663 s on 32 vCPUs (AMD EPYC)."]}